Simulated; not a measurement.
{"formula": "Zr3SBr7", "space_group": "P3m1", "property": "relaxed structure and formation energy", "method": {"name": "r²SCAN+rVV10", "program": "dft", "known_error": "On layered crystals in our tests, it missed measured formation enthalpies by 0.08 eV per atom and volumes by 1.9% on average. Its competing phases and elements may have used any of our builds. Put on one zero, their energies agreed within 0.13 meV per atom in nine of ten, but about one magnetic run in fifty ended in another state."}, "notes": ["A learned potential took the relaxation's first steps, and DFT finished it. No distortion of lower symmetry was looked for, except any that an order of spins or orbitals brings, so the crystal may be unstable against one.", "The hull is built from a list of measured and predicted phases of these elements, in the same method. Most of those were relaxed by a learned potential and then loosely by DFT, which in a few left the potential's cell as it was.", "In our tests the cohesive energies of 22 transition metals missed by 0.4 eV per atom on average, and a compound carries its elements' errors in proportion.", "A label such as Br1 counts that element's sites, in the structure's order.", "Our list of phases has no other structure of this formula, so none was compared.", "Its gap is called direct or indirect in the zone of the magnetic cell, which is twice as large as the crystal's primitive cell and folds its bands.", "Without a U, the gap in r²SCAN+rVV10 of a compound with moments on an open d shell can be several times too narrow.", "r²SCAN+rVV10 can choose the wrong magnetic order, or give one to a crystal that really has none."], "caution": "Some of these results are doubtful; see the notes after them.", "structure": {"cell": {"a": 7.484, "c": 6.331}, "sites": [["Zr", "3d", 0.1464, 0.8536, 0], ["S", "1a", 0, 0, 0.2589], ["Br", "1b", "1/3", "2/3", 0.7585], ["Br", "3d", 0.5005, 0.4995, 0.2323], ["Br", "3d", 0.8313, 0.1687, 0.7322]], "relaxed_in": "r²SCAN+rVV10", "before_relaxation": {"source": "a guess, made by putting other elements into a structure that a learned potential had relaxed, and scaling its cell", "space_group": "P3m1", "cell": {"a": 7.495, "c": 6.936}, "sites": [["Zr", "3d", 0.1469, 0.8531, 0], ["S", "1a", 0, 0, 0.2209], ["Br", "1b", "1/3", "2/3", 0.7839], ["Br", "3d", 0.4988, 0.5012, 0.2066], ["Br", "3d", 0.8361, 0.1639, 0.7603]]}}, "values": {"formation_energy_eV_per_atom": -1.617, "energy_above_hull_meV_per_atom": 26, "cohesive_energy_eV_per_atom": 4.47, "band_gap_eV": 0.83, "gap_is_direct": false, "least_direct_gap_eV": 0.96, "density_g_per_cm3": 4.68, "volume_Å3_per_atom": 27.92, "magnetic_order": "antiferromagnetic", "kind_of_order_is_decided_in_this_method": false, "net_moment_μB_per_formula_unit": 0.0, "dimensions_of_bonding": 2, "is_polar": true, "nearest_neighbours_Å": {"Zr–S": 2.51, "Zr–Br": 2.67}, "neighbours": {"Zr": "1 S at 2.51 Å, 5 Br (2 at 2.67, 2 at 2.73 and 1 at 2.87 Å) and 2 Zr at 3.29 Å [ZrSBr₅ octahedron, angles 83 to 101°]", "S": "3 Zr at 2.51 Å", "Br1": "3 Zr at 2.87 Å", "Br2": "2 Zr at 2.73 Å (100° apart)", "Br3": "2 Zr at 2.67 Å (76° apart)"}, "lowest_mixture_of_other_formulas": [{"formula": "ZrBr4", "space_group": "P2/c", "share_of_atoms": 0.455, "formation_energy_eV_per_atom": -1.582, "structure_is_by_analogy": true}, {"formula": "ZrBr3", "space_group": "Pmmn", "share_of_atoms": 0.364, "formation_energy_eV_per_atom": -1.587}, {"formula": "ZrS", "space_group": "P-6m2", "share_of_atoms": 0.182, "formation_energy_eV_per_atom": -1.906, "structure_is_by_analogy": true}], "energy_above_that_mixture_meV_per_atom": 26}, "notes_on_the_results": {"notes": ["Through its 1 S and 5 Br, Zr shares edges with 4 Zr.", "The strongest bonds, judged by their lengths, form layers, and the shortest contact between those is S–Br at 3.71 Å.", "The formation energy is relative to ω-Zr (lower in r²SCAN+rVV10 than its usual form), orthorhombic S₈ and solid Br₂.", "The magnetic order is undecided, since the lowest states are too close to rank with confidence.", "The gap depends on the order: in r²SCAN+rVV10 and on the same k-points, another state, with a net moment of 3.0 μB per formula unit, has a gap that is 0.06 eV narrower."]}, "run_times": {"relaxation_and_ground_state": ["The learned potential PET-MAD, first guess at the structure, which DFT may not use (11 atoms): 18 s on 4 vCPUs (Intel Xeon).", "r²SCAN+rVV10 single point, 4 runs (11 atoms): from 14 s (80 k-points, light settings) to 20 s (72 k-points, spin-polarised, light settings) on 4 vCPUs (Intel Xeon), summing to 67 s.", "r²SCAN+rVV10 single point, 9 runs (spin-polarised): from 4 s (11 atoms, 150 k-points, light settings) to 22 s (22 atoms, 72 k-points, light settings) on 16 vCPUs, summing to 93 s.", "r²SCAN+rVV10 relaxation, 6 runs (spin-polarised): from 6 s (11 atoms, 150 k-points, 2 steps) to 62 s (22 atoms, 72 k-points, 5 steps) on 16 vCPUs, summing to 2.7 min.", "r²SCAN+rVV10 single point, 7 runs (spin-polarised, light settings): from 11 s (11 atoms, 80 k-points) to 52 s (22 atoms, 36 k-points) on 16 vCPUs, summing to 3.6 min.", "r²SCAN+rVV10 single point with band energies, 2 runs (22 atoms, 72 k-points, spin-polarised): 1.9 min (bands at 60 k-points) and 2.5 min (bands at 94 k-points) on 16 vCPUs (Intel Xeon).", "Together these used 3.3 vCPU-hours."]}}